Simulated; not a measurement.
{"formula": "Ag2GeTeO6", "space_group": "R3", "property": "Seebeck coefficient against doping and temperature", "of": {"carriers": "electrons"}, "method": {"name": "Boltzmann equation at a constant relaxation time, on HSE06's bands with spin–orbit coupling, as our own script fitted them to its levels and r²SCAN's", "program": "The DFT code and BoltzTraP2 26.3.1", "known_error": "In our tests on 16 doped crystals with gaps under 1 eV in r²SCAN, it missed 66 measured coefficients by 20 μV/K in the median, and nine in ten by under 70."}, "notes": ["BoltzTraP2 interpolated the bands from 295 k-points that symmetry leaves distinct, and misses further points near the edges by about 1 meV.", "Each mass is that of one parabolic band with as many electrons and the same conductivity or Seebeck coefficient.", "The values without an axis are for grains of all orientations side by side.", "While one sign of carrier conducts, the coefficient depends on how the relaxation time changes with energy, and not on its length. The second set of values has scattering in proportion to the density of states, which in doped crystals missed measurements by more, nearly always falling short, and sometimes had the wrong sign.", "The highest power factor is sought among the dopings of 10¹⁷ to 10²¹ per cm³ that give the coefficient the carriers' own sign, and leave the Fermi level within 0.5 eV of the gap.", "Doping only moves the Fermi level in the static crystal's bands, which is crude at 10²¹ per cm³. Phonon drag and polarons are left out, and whether the crystal can be so doped or so heated isn't calculated.", "The remaining notes are on the crystal's structure and ground state.", "r²SCAN puts Cu's and Ag's filled d levels too high, so such a compound's gap is typically 0.8 to 1.5 eV too narrow, and can close."], "caution": "Some of these results are doubtful; see the notes after them.", "structure": {"cell": {"a": 5.115, "c": 17.043}, "sites": [["Ag", "3a", 0, 0, 0], ["Ag", "3a", 0, 0, 0.2862], ["Ge", "3a", 0, 0, 0.4788], ["Te", "3a", 0, 0, 0.8062], ["O", "9b", 0.0096, 0.3891, 0.0786], ["O", "9b", 0.0504, 0.7169, 0.5388]], "relaxed_in": "r²SCAN", "starting_structure": "a calculated one, made by putting other elements into a structure from the Materials Project or the Crystallography Open Database and relaxing it with the learned potential PET-OMat"}, "values": {"net_doping_per_cm3": [1e+18, 1e+19, 1e+20, 1e+21], "seebeck_coefficient_microvolt_per_K": {"300 K": [-338, -155, -42, null], "600 K": [-428, -236, -82, null], "900 K": [-481, -286, -116, null]}, "seebeck_coefficient_with_scattering_by_density_of_states_microvolt_per_K": {"300 K": [-289, -117, -25, null], "600 K": [-378, -190, -51, null], "900 K": [-431, -237, -77, null]}, "seebeck_coefficient_by_axis_microvolt_per_K": {"a": {"300 K": [-337, -155, -42, null], "600 K": [-427, -235, -82, null], "900 K": [-481, -286, -116, null]}, "c": {"300 K": [-338, -156, -43, null], "600 K": [-428, -236, -82, null], "900 K": [-482, -287, -117, null]}}, "conductivity_over_relaxation_time_1e18_per_ohm_m_s": {"300 K": [0.093, 0.92, 8.5, null], "600 K": [0.09, 0.9, 8.4, null], "900 K": [0.088, 0.87, 8.3, null]}, "conductivity_over_relaxation_time_by_axis_1e18_per_ohm_m_s": {"a": {"300 K": [0.095, 0.94, 8.7, null], "600 K": [0.092, 0.91, 8.5, null], "900 K": [0.089, 0.89, 8.4, null]}, "c": {"300 K": [0.089, 0.89, 8.3, null], "600 K": [0.087, 0.87, 8.2, null], "900 K": [0.085, 0.84, 8.0, null]}}, "fermi_level_above_the_conduction_band_bottom_eV": {"300 K": [-0.03, 0.05, 0.25, null], "600 K": [-0.13, 0.01, 0.24, null], "900 K": [-0.24, -0.05, 0.22, null]}, "conductivity_mass_in_electron_masses": {"300 K": [0.3, 0.31, 0.33, null], "600 K": [0.31, 0.31, 0.33, null], "900 K": [0.32, 0.32, 0.34, null]}, "seebeck_mass_in_electron_masses": {"300 K": [0.3, 0.3, 0.31, null], "600 K": [0.3, 0.3, 0.31, null], "900 K": [0.3, 0.3, 0.31, null]}, "highest_power_factor_over_relaxation_time_1e10_W_per_m_K2_s": {"300 K": 2.3, "600 K": 6.3, "900 K": 11}, "doping_at_that_power_factor_per_cm3": {"300 K": 1e+19, "600 K": 4e+19, "900 K": 7e+19}, "seebeck_coefficient_at_that_power_factor_microvolt_per_K": {"300 K": -130, "600 K": -132, "900 K": -135}, "gap_of_these_bands_eV": 1.97}, "ground_state": {"method": "r²SCAN", "program": "dft", "energy_above_hull_meV_per_atom": 0, "magnetic_order": "none"}, "notes_on_the_results": {"notes": ["The bands are r²SCAN's, corrected by a fit to HSE06's own levels at 40 k-points. Near the edges the fit misses a point that is left out of it by about 3 meV, on average.", "The bands have a gap of 1.97 eV, against a gap of 0.80 eV in r²SCAN with spin–orbit coupling.", "Within 0.3 eV of their bottom, the conduction bands have minima at Γ (one valley).", "A null Seebeck coefficient at one doping is where the Fermi level would lie over 0.5 eV beyond the gap, which wasn't calculated."]}, "run_times": {"this_property": ["r²SCAN+SOC single point with band energies, 6 runs (10 atoms, 196 k-points): from 10 s (bands at 8 k-points) to 27 s (bands at 113 k-points) on 16 vCPUs (AMD EPYC), summing to 1.7 min.", "Gaussian-process model of a hybrid's correction to the bands, 3 runs: 2 to 3 s each on 4 vCPUs (AMD EPYC), summing to 7 s.", "HSE06+SOC single point with band energies, 2 runs (10 atoms, 32 k-points, light settings): 71 s (bands at 14 k-points) and 4.0 min (bands at 18 k-points) on 16 vCPUs.", "BoltzTraP2, band interpolation and Boltzmann transport (10 atoms, 12 bands, 295 irreducible k-points): 11 s on 4 vCPUs (AMD EPYC).", "BoltzTraP2, band interpolation and search for valleys (10 atoms, 12 bands, 295 irreducible k-points): 5 s on 4 vCPUs (AMD EPYC).", "Together these used 1.9 vCPU-hours."]}}